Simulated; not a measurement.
{"formula": "CaMnCl6", "space_group": "C2", "property": "effective masses", "method": {"name": "r²SCAN+U+rVV10 without spin–orbit coupling or phonons, as the bare bands' conductivity masses, averaged over each edge's carriers at 300 K", "program": "The DFT code and BoltzTraP2 26.3.1"}, "notes": ["The layers lie in the ab plane.", "A carrier's mass is the harmonic mean over directions.", "The distance to the next band is the least at one k-point, among the states within 0.1 eV of the edge.", "A density-of-states mass is that of one band with both spins which would hold as many carriers.", "The moments are held in their order, which a real crystal may have lost at 300 K. Another order, even of nearly the same energy, can halve or double a heavy mass.", "These masses can depend strongly on the U, and with the same U two codes differed by a quarter in one of our tests. Real carriers in such a crystal may hop as small polarons, which are left out.", "Coordinates of k are in the reciprocal axes of the conventional cell.", "The remaining notes are on the crystal's structure and ground state.", "In our tests on five chlorides and bromides, the gap in r²SCAN with a U was up to 1.5 eV too narrow.", "r²SCAN+U+rVV10 can choose the wrong magnetic order, or give one to a crystal that really has none."], "caution": "Some of these results are doubtful; see the notes after them.", "values": {"electron_mass_mₑ": 1.9, "electron_masses_by_direction_mₑ": {"at 9° from [101]": 0.98, "along b": 2.3, "at 5° from [10−1]": 12}, "electron_mass_within_layers_mₑ": 2.8, "electron_density_of_states_mass_mₑ": 1.7, "effective_density_of_conduction_states_at_300_K_per_cm3": 5.3e+19, "conduction_bottom_at": "zone-boundary point k = (0, 1, 0.5)", "distance_to_the_next_conduction_band_of_its_spin_eV": 0.21, "distance_to_the_conduction_bottom_of_the_other_spin_eV": 1.89, "hole_mass_mₑ": 3.8, "hole_masses_by_direction_mₑ": {"at 8° from [101]": 1.5, "at 4° from [10−1]": 13, "along b": 23}, "hole_mass_within_layers_mₑ": 7.5, "hole_density_of_states_mass_mₑ": 5.8, "effective_density_of_valence_states_at_300_K_per_cm3": 3.5e+20, "valence_top_at": "Γ", "distance_to_the_next_valence_band_of_its_spin_eV": 0.1, "distance_to_the_valence_top_of_the_other_spin_eV": 0.06}, "structure": {"cell": {"a": 6.483, "b": 11.248, "c": 6.075, "beta": 111.13}, "sites": [["Ca", "2a", 0, 0, 0], ["Mn", "2a", 0, 0.3314, 0], ["Cl", "4c", 0.2242, 0.1899, 0.2448], ["Cl", "4c", 0.2183, 0.4767, 0.2406], ["Cl", "4c", 0.2138, 0.3274, 0.7722]], "relaxed_in": "r²SCAN+U+rVV10 (U = 1.7 eV on Mn)", "starting_structure": "a guess, made by putting other elements into another crystal's structure, and relaxing or resizing it with learned potentials"}, "ground_state": {"method": "r²SCAN+U+rVV10", "program": "dft", "energy_above_hull_meV_per_atom": 42, "magnetic_order": "ferromagnetic", "kind_of_order_is_decided_in_this_method": false}, "notes_on_the_results": {"notes": ["The gap of these bands, 1.11 eV, is well under HSE06's, 1.94, but HSE06 can overstate the gaps of such compounds, so either may be the nearer.", "The remaining notes are on the crystal's structure and ground state.", "The magnetic order is undecided, since the lowest states are too close to rank with confidence.", "The gap depends on the order: in r²SCAN+U+rVV10 and on the same k-points, another state, with opposed spins and no net moment, has a gap that is 0.20 eV wider."], "on_the_method": {"known_error": "We have no test on magnets or on bands as narrow as its holes', whose masses depend strongly on the functional and the U, and whose real carriers often hop as small polarons."}}, "run_times": {"this_property": ["r²SCAN+U+rVV10 single point with band energies, 6 runs (8 atoms, 192 k-points, spin-polarised): from 14 s (bands at 84 k-points) to 45 s (bands at 320 k-points) on 16 vCPUs, summing to 2.7 min.", "BoltzTraP2, band interpolation and Boltzmann transport (8 atoms, 12 bands, 594 irreducible k-points): 14 s on 4 vCPUs (AMD EPYC).", "Together these used 44 vCPU-minutes."]}}